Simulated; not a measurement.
{"series": "A film of a polar (Pca2₁) fluorite-type crystal (111), 6 cation planes thick, at the polar bulk's lattice, between Ag(111) electrodes", "what_changes": "the film", "about": "These values are gathered from the members' own records, and the series may have further members that aren't given here. A pair of members is compared in the methods that have both. The methods disagree on it if two put it in opposite orders, each by more than any stated margin, and it's otherwise too close to tell if one is within that margin. Signs are counted likewise. A percentage is null where the mean size is within the margin. Agreement between methods doesn't show that they're right.", "quantities": [{"quantity": "the electron barrier at the top electrode, with the polarisation pointing towards it, with HSE06's band edges, in eV", "methods_and_checks": ["Each is a shorted, periodic stack at 0 K, relaxed in r²SCAN+rVV10 in VASP from one domain, with interfaces that the learned potential PET-MAD proposed. The other methods are single points on that structure. The electrodes are strained onto the film, by amounts and in cells that can differ between members. An alloy is one ordered arrangement. A stack with an electrode of pure Fe, Co or Ni has collinear spin, and any other has no spin, even if it's magnetic. A barrier is the distance from the Fermi level to the film's band edge, extrapolated to its outermost cations along the straight line of the electrostatic potential at its middle's atoms, whose slope is the field. In a polar (001) fluorite that line is fitted with a tail from each face, which falls to 31% a plane, so its field is the one that the middle would have without the faces' distortions. The values with HSE06's edges are r²SCAN+rVV10's, moved by HSE06's shift of the edge in the film's bulk, so for one bulk their changes are r²SCAN+rVV10's own. These ideal interfaces miss our marks against measured ones, which are rough, oxidised and full of defects. Our 52 barriers with HSE06's edges are a mean of 0.6 eV (28%) off, counting three that we couldn't calculate as wholly wrong, and their changes between electrodes 0.47 eV (94%), with 71% of signs right. In GaN the Fermi level always came out too near the valence band, by up to 1.2 eV. In our own tests, HSE06 in the whole stack differed from its edges alone by a mean of 0.15 eV, and by up to 0.7 (25%). An electrode twice as thick moved two stacks' barriers by up to 0.07 eV (3%), and Quantum ESPRESSO matched VASP's PBEsol barriers to a mean of 0.01 eV (under 1%). Faces of nearly the same energy can have very different barriers, and the search can miss a lower one. Between HfO₂, Hf₀.₅Zr₀.₅O₂ and ZrO₂ on one electrode, beyond the usual shift between those films, 30% of the barriers differed by over 0.25 eV (14% of their mean), and the worst by 2.5 eV, which can reverse the change on switching. So such a difference may come from the face that was found, and not from the film or electrode."], "members": [{"member": "HfO₂", "note": "Its cell has 45 Å², with an electrode strained by up to 7%. It has doubts on a distorted electrode.", "HSE06's edges on r²SCAN+rVV10's line-up": 1.74}, {"member": "Hf₀.₅Zr₀.₅O₂", "note": "Its cell has 45 Å², with an electrode strained by up to 7%. It has doubts on a distorted electrode.", "HSE06's edges on r²SCAN+rVV10's line-up": 1.39}, {"member": "ZrO₂", "note": "Its cell has 46 Å², with an electrode strained by up to 6%.", "HSE06's edges on r²SCAN+rVV10's line-up": 1.57}]}, {"quantity": "the electron barrier at the top electrode, with the polarisation pointing towards it, in eV", "methods_and_checks": ["Each is a shorted, periodic stack at 0 K, relaxed in r²SCAN+rVV10 in VASP from one domain, with interfaces that the learned potential PET-MAD proposed. The other methods are single points on that structure. The electrodes are strained onto the film, by amounts and in cells that can differ between members. An alloy is one ordered arrangement. A stack with an electrode of pure Fe, Co or Ni has collinear spin, and any other has no spin, even if it's magnetic. A barrier is the distance from the Fermi level to the film's band edge, extrapolated to its outermost cations along the straight line of the electrostatic potential at its middle's atoms, whose slope is the field. In a polar (001) fluorite that line is fitted with a tail from each face, which falls to 31% a plane, so its field is the one that the middle would have without the faces' distortions. These ideal interfaces miss our marks against measured ones, which are rough, oxidised and full of defects. Our 52 barriers with HSE06's edges are a mean of 0.6 eV (28%) off, counting three that we couldn't calculate as wholly wrong, and their changes between electrodes 0.47 eV (94%), with 71% of signs right. In GaN the Fermi level always came out too near the valence band, by up to 1.2 eV. In our own tests, HSE06 in the whole stack differed from its edges alone by a mean of 0.15 eV, and by up to 0.7 (25%). An electrode twice as thick moved two stacks' barriers by up to 0.07 eV (3%), and Quantum ESPRESSO matched VASP's PBEsol barriers to a mean of 0.01 eV (under 1%). Faces of nearly the same energy can have very different barriers, and the search can miss a lower one. Between HfO₂, Hf₀.₅Zr₀.₅O₂ and ZrO₂ on one electrode, beyond the usual shift between those films, 30% of the barriers differed by over 0.25 eV (14% of their mean), and the worst by 2.5 eV, which can reverse the change on switching. So such a difference may come from the face that was found, and not from the film or electrode."], "members": [{"member": "HfO₂", "note": "Its cell has 45 Å², with an electrode strained by up to 7%. It has doubts on a distorted electrode.", "r²SCAN+rVV10": 1.32, "PBEsol": 1.13, "LDA": 1.05, "RPBE": 1.21, "TASK": 1.65}, {"member": "Hf₀.₅Zr₀.₅O₂", "note": "Its cell has 45 Å², with an electrode strained by up to 7%. It has doubts on a distorted electrode.", "r²SCAN+rVV10": 0.97, "PBEsol": 0.83, "LDA": 0.78, "RPBE": 0.84, "TASK": 1.13}, {"member": "ZrO₂", "note": "Its cell has 46 Å², with an electrode strained by up to 6%.", "r²SCAN+rVV10": 1.16, "PBEsol": 0.99, "LDA": 0.95, "RPBE": 1.01, "TASK": 1.34}], "agreement": {"margin": 0.05, "all methods": {"on_each_member's_sign": {"agree": 3, "disagree": 0}, "on_each_pair's_order": {"agree": 3, "disagree": 0}}, "PBEsol against r²SCAN+rVV10": {"on_each_member's_sign": {"agree": 3, "disagree": 0}, "on_each_pair's_order": {"agree": 3, "disagree": 0}, "mean_difference": -0.167, "mean_absolute_difference_as_percent_of_the_mean_size": 14.5, "mean_absolute_difference_in_changes_between_members_as_percent_of_their_mean_size": 14.3}, "LDA against r²SCAN+rVV10": {"on_each_member's_sign": {"agree": 3, "disagree": 0}, "on_each_pair's_order": {"agree": 3, "disagree": 0}, "mean_difference": -0.223, "mean_absolute_difference_as_percent_of_the_mean_size": 19.4, "mean_absolute_difference_in_changes_between_members_as_percent_of_their_mean_size": 22.9}, "RPBE against r²SCAN+rVV10": {"on_each_member's_sign": {"agree": 3, "disagree": 0}, "on_each_pair's_order": {"agree": 3, "disagree": 0}, "mean_difference": -0.13, "mean_absolute_difference_as_percent_of_the_mean_size": 11.3, "mean_absolute_difference_in_changes_between_members_as_percent_of_their_mean_size": 11.4}, "TASK against r²SCAN+rVV10": {"on_each_member's_sign": {"agree": 3, "disagree": 0}, "on_each_pair's_order": {"agree": 3, "disagree": 0}, "mean_difference": 0.223, "mean_absolute_difference_as_percent_of_the_mean_size": 19.4, "mean_absolute_difference_in_changes_between_members_as_percent_of_their_mean_size": 48.6}}}, {"quantity": "the electron barrier at the top electrode, with the polarisation pointing away from it, with HSE06's band edges, in eV", "methods_and_checks": ["Each is a shorted, periodic stack at 0 K, relaxed in r²SCAN+rVV10 in VASP from one domain, with interfaces that the learned potential PET-MAD proposed. The other methods are single points on that structure. The electrodes are strained onto the film, by amounts and in cells that can differ between members. An alloy is one ordered arrangement. A stack with an electrode of pure Fe, Co or Ni has collinear spin, and any other has no spin, even if it's magnetic. A barrier is the distance from the Fermi level to the film's band edge, extrapolated to its outermost cations along the straight line of the electrostatic potential at its middle's atoms, whose slope is the field. In a polar (001) fluorite that line is fitted with a tail from each face, which falls to 31% a plane, so its field is the one that the middle would have without the faces' distortions. The values with HSE06's edges are r²SCAN+rVV10's, moved by HSE06's shift of the edge in the film's bulk, so for one bulk their changes are r²SCAN+rVV10's own. These ideal interfaces miss our marks against measured ones, which are rough, oxidised and full of defects. Our 52 barriers with HSE06's edges are a mean of 0.6 eV (28%) off, counting three that we couldn't calculate as wholly wrong, and their changes between electrodes 0.47 eV (94%), with 71% of signs right. In GaN the Fermi level always came out too near the valence band, by up to 1.2 eV. In our own tests, HSE06 in the whole stack differed from its edges alone by a mean of 0.15 eV, and by up to 0.7 (25%). An electrode twice as thick moved two stacks' barriers by up to 0.07 eV (3%), and Quantum ESPRESSO matched VASP's PBEsol barriers to a mean of 0.01 eV (under 1%). Faces of nearly the same energy can have very different barriers, and the search can miss a lower one. Between HfO₂, Hf₀.₅Zr₀.₅O₂ and ZrO₂ on one electrode, beyond the usual shift between those films, 30% of the barriers differed by over 0.25 eV (14% of their mean), and the worst by 2.5 eV, which can reverse the change on switching. So such a difference may come from the face that was found, and not from the film or electrode."], "members": [{"member": "HfO₂", "note": "Its cell has 45 Å², with an electrode strained by up to 7%. It has doubts on a distorted electrode.", "HSE06's edges on r²SCAN+rVV10's line-up": 2.32}, {"member": "Hf₀.₅Zr₀.₅O₂", "note": "Its cell has 45 Å², with an electrode strained by up to 7%. It has doubts on a distorted electrode.", "HSE06's edges on r²SCAN+rVV10's line-up": 2.07}, {"member": "ZrO₂", "note": "Its cell has 46 Å², with an electrode strained by up to 6%.", "HSE06's edges on r²SCAN+rVV10's line-up": 2.05}]}, {"quantity": "the electron barrier at the top electrode, with the polarisation pointing away from it, in eV", "methods_and_checks": ["Each is a shorted, periodic stack at 0 K, relaxed in r²SCAN+rVV10 in VASP from one domain, with interfaces that the learned potential PET-MAD proposed. The other methods are single points on that structure. The electrodes are strained onto the film, by amounts and in cells that can differ between members. An alloy is one ordered arrangement. A stack with an electrode of pure Fe, Co or Ni has collinear spin, and any other has no spin, even if it's magnetic. A barrier is the distance from the Fermi level to the film's band edge, extrapolated to its outermost cations along the straight line of the electrostatic potential at its middle's atoms, whose slope is the field. In a polar (001) fluorite that line is fitted with a tail from each face, which falls to 31% a plane, so its field is the one that the middle would have without the faces' distortions. These ideal interfaces miss our marks against measured ones, which are rough, oxidised and full of defects. Our 52 barriers with HSE06's edges are a mean of 0.6 eV (28%) off, counting three that we couldn't calculate as wholly wrong, and their changes between electrodes 0.47 eV (94%), with 71% of signs right. In GaN the Fermi level always came out too near the valence band, by up to 1.2 eV. In our own tests, HSE06 in the whole stack differed from its edges alone by a mean of 0.15 eV, and by up to 0.7 (25%). An electrode twice as thick moved two stacks' barriers by up to 0.07 eV (3%), and Quantum ESPRESSO matched VASP's PBEsol barriers to a mean of 0.01 eV (under 1%). Faces of nearly the same energy can have very different barriers, and the search can miss a lower one. Between HfO₂, Hf₀.₅Zr₀.₅O₂ and ZrO₂ on one electrode, beyond the usual shift between those films, 30% of the barriers differed by over 0.25 eV (14% of their mean), and the worst by 2.5 eV, which can reverse the change on switching. So such a difference may come from the face that was found, and not from the film or electrode."], "members": [{"member": "HfO₂", "note": "Its cell has 45 Å², with an electrode strained by up to 7%. It has doubts on a distorted electrode.", "r²SCAN+rVV10": 1.9, "PBEsol": 1.72, "LDA": 1.64, "RPBE": 1.79, "TASK": 2.28}, {"member": "Hf₀.₅Zr₀.₅O₂", "note": "Its cell has 45 Å², with an electrode strained by up to 7%. It has doubts on a distorted electrode.", "r²SCAN+rVV10": 1.65, "PBEsol": 1.48, "LDA": 1.43, "RPBE": 1.48, "TASK": 1.9}, {"member": "ZrO₂", "note": "Its cell has 46 Å², with an electrode strained by up to 6%.", "r²SCAN+rVV10": 1.64, "PBEsol": 1.46, "LDA": 1.43, "RPBE": 1.46, "TASK": 1.89}], "agreement": {"margin": 0.05, "all methods": {"on_each_member's_sign": {"agree": 3, "disagree": 0}, "on_each_pair's_order": {"agree": 2, "disagree": 0, "too_close_to_tell": 1}}, "PBEsol against r²SCAN+rVV10": {"on_each_member's_sign": {"agree": 3, "disagree": 0}, "on_each_pair's_order": {"agree": 2, "disagree": 0, "too_close_to_tell": 1}, "mean_difference": -0.177, "mean_absolute_difference_as_percent_of_the_mean_size": 10.2, "mean_absolute_difference_in_changes_between_members_as_percent_of_their_mean_size": 3.8}, "LDA against r²SCAN+rVV10": {"on_each_member's_sign": {"agree": 3, "disagree": 0}, "on_each_pair's_order": {"agree": 2, "disagree": 0, "too_close_to_tell": 1}, "mean_difference": -0.23, "mean_absolute_difference_as_percent_of_the_mean_size": 13.3, "mean_absolute_difference_in_changes_between_members_as_percent_of_their_mean_size": 19.2}, "RPBE against r²SCAN+rVV10": {"on_each_member's_sign": {"agree": 3, "disagree": 0}, "on_each_pair's_order": {"agree": 2, "disagree": 0, "too_close_to_tell": 1}, "mean_difference": -0.153, "mean_absolute_difference_as_percent_of_the_mean_size": 8.9, "mean_absolute_difference_in_changes_between_members_as_percent_of_their_mean_size": 26.9}, "TASK against r²SCAN+rVV10": {"on_each_member's_sign": {"agree": 3, "disagree": 0}, "on_each_pair's_order": {"agree": 2, "disagree": 0, "too_close_to_tell": 1}, "mean_difference": 0.293, "mean_absolute_difference_as_percent_of_the_mean_size": 17.0, "mean_absolute_difference_in_changes_between_members_as_percent_of_their_mean_size": 50.0}}}, {"quantity": "the upward polarisation in the film's middle, as a share of the bulk's at the same strain, after relaxing from the upward state", "methods_and_checks": ["Each is a shorted, periodic stack at 0 K, relaxed in r²SCAN+rVV10 in VASP from one domain, with interfaces that the learned potential PET-MAD proposed. The other methods are single points on that structure. The electrodes are strained onto the film, by amounts and in cells that can differ between members. An alloy is one ordered arrangement. A stack with an electrode of pure Fe, Co or Ni has collinear spin, and any other has no spin, even if it's magnetic. The barriers' changes on switching also miss our mark. Eight are a mean of 0.7 eV (130%) from measured ones, which is worse than guessing no change. SrRuO₃'s screening length on BaTiO₃ is 2.1 and 3.4 times two measured ones. An electrode twice as thick moved two stacks' changes by 0.05 eV (14 and 10%). Faces of nearly the same energy can have very different barriers, and the search can miss a lower one. Between HfO₂, Hf₀.₅Zr₀.₅O₂ and ZrO₂ on one electrode, beyond the usual shift between those films, 30% of the barriers differed by over 0.25 eV (14% of their mean), and the worst by 2.5 eV, which can reverse the change on switching. So such a difference may come from the face that was found, and not from the film or electrode."], "members": [{"member": "HfO₂", "note": "Its cell has 45 Å², with an electrode strained by up to 7%. It has doubts on a distorted electrode.", "r²SCAN+rVV10": 0.82}, {"member": "Hf₀.₅Zr₀.₅O₂", "note": "Its cell has 45 Å², with an electrode strained by up to 7%. It has doubts on a distorted electrode.", "r²SCAN+rVV10": 0.77}, {"member": "ZrO₂", "note": "Its cell has 46 Å², with an electrode strained by up to 6%.", "r²SCAN+rVV10": 0.82}]}, {"quantity": "the top electrode's electron barrier with the polarisation pointing away from it, less that with it pointing towards it, in eV", "methods_and_checks": ["Each is a shorted, periodic stack at 0 K, relaxed in r²SCAN+rVV10 in VASP from one domain, with interfaces that the learned potential PET-MAD proposed. The other methods are single points on that structure. The electrodes are strained onto the film, by amounts and in cells that can differ between members. An alloy is one ordered arrangement. A stack with an electrode of pure Fe, Co or Ni has collinear spin, and any other has no spin, even if it's magnetic. A barrier is the distance from the Fermi level to the film's band edge, extrapolated to its outermost cations along the straight line of the electrostatic potential at its middle's atoms, whose slope is the field. In a polar (001) fluorite that line is fitted with a tail from each face, which falls to 31% a plane, so its field is the one that the middle would have without the faces' distortions. A cubic electrode on a perovskite starts from one registry in both polarities, and otherwise each polarity has its own lowest interfaces. A change in their bonding can outweigh the imperfect screening, and reverse the sign. The barriers' changes on switching also miss our mark. Eight are a mean of 0.7 eV (130%) from measured ones, which is worse than guessing no change. SrRuO₃'s screening length on BaTiO₃ is 2.1 and 3.4 times two measured ones. An electrode twice as thick moved two stacks' changes by 0.05 eV (14 and 10%). Faces of nearly the same energy can have very different barriers, and the search can miss a lower one. Between HfO₂, Hf₀.₅Zr₀.₅O₂ and ZrO₂ on one electrode, beyond the usual shift between those films, 30% of the barriers differed by over 0.25 eV (14% of their mean), and the worst by 2.5 eV, which can reverse the change on switching. So such a difference may come from the face that was found, and not from the film or electrode."], "members": [{"member": "HfO₂", "note": "Its cell has 45 Å², with an electrode strained by up to 7%. It has doubts on a distorted electrode.", "r²SCAN+rVV10": 0.58, "PBEsol": 0.58, "LDA": 0.59, "RPBE": 0.57, "TASK": 0.64}, {"member": "Hf₀.₅Zr₀.₅O₂", "note": "Its cell has 45 Å², with an electrode strained by up to 7%. It has doubts on a distorted electrode.", "r²SCAN+rVV10": 0.68, "PBEsol": 0.65, "LDA": 0.65, "RPBE": 0.64, "TASK": 0.77}, {"member": "ZrO₂", "note": "Its cell has 46 Å², with an electrode strained by up to 6%.", "r²SCAN+rVV10": 0.48, "PBEsol": 0.47, "LDA": 0.48, "RPBE": 0.45, "TASK": 0.55}], "agreement": {"margin": 0.05, "all methods": {"on_each_member's_sign": {"agree": 3, "disagree": 0}, "on_each_pair's_order": {"agree": 3, "disagree": 0}}, "PBEsol against r²SCAN+rVV10": {"on_each_member's_sign": {"agree": 3, "disagree": 0}, "on_each_pair's_order": {"agree": 3, "disagree": 0}, "mean_difference": -0.0133, "mean_absolute_difference_as_percent_of_the_mean_size": 2.3, "mean_absolute_difference_in_changes_between_members_as_percent_of_their_mean_size": 15.0}, "LDA against r²SCAN+rVV10": {"on_each_member's_sign": {"agree": 3, "disagree": 0}, "on_each_pair's_order": {"agree": 3, "disagree": 0}, "mean_difference": -0.00667, "mean_absolute_difference_as_percent_of_the_mean_size": 2.3, "mean_absolute_difference_in_changes_between_members_as_percent_of_their_mean_size": 20.0}, "RPBE against r²SCAN+rVV10": {"on_each_member's_sign": {"agree": 3, "disagree": 0}, "on_each_pair's_order": {"agree": 3, "disagree": 0}, "mean_difference": -0.0267, "mean_absolute_difference_as_percent_of_the_mean_size": 4.6, "mean_absolute_difference_in_changes_between_members_as_percent_of_their_mean_size": 15.0}, "TASK against r²SCAN+rVV10": {"on_each_member's_sign": {"agree": 3, "disagree": 0}, "on_each_pair's_order": {"agree": 3, "disagree": 0}, "mean_difference": 0.0733, "mean_absolute_difference_as_percent_of_the_mean_size": 12.6, "mean_absolute_difference_in_changes_between_members_as_percent_of_their_mean_size": 15.0}}}, {"quantity": "the top electrode's effective screening length, in Å", "methods_and_checks": ["Each is a shorted, periodic stack at 0 K, relaxed in r²SCAN+rVV10 in VASP from one domain, with interfaces that the learned potential PET-MAD proposed. The other methods are single points on that structure. The electrodes are strained onto the film, by amounts and in cells that can differ between members. An alloy is one ordered arrangement. A stack with an electrode of pure Fe, Co or Ni has collinear spin, and any other has no spin, even if it's magnetic. A barrier is the distance from the Fermi level to the film's band edge, extrapolated to its outermost cations along the straight line of the electrostatic potential at its middle's atoms, whose slope is the field. In a polar (001) fluorite that line is fitted with a tail from each face, which falls to 31% a plane, so its field is the one that the middle would have without the faces' distortions. The effective screening length is ε₀ times the barrier's change on switching, over the displacement field's. A cubic electrode on a perovskite starts from one registry in both polarities, and otherwise each polarity has its own lowest interfaces. A change in their bonding can outweigh the imperfect screening, and reverse the sign. The barriers' changes on switching also miss our mark. Eight are a mean of 0.7 eV (130%) from measured ones, which is worse than guessing no change. SrRuO₃'s screening length on BaTiO₃ is 2.1 and 3.4 times two measured ones. An electrode twice as thick moved two stacks' changes by 0.05 eV (14 and 10%). Faces of nearly the same energy can have very different barriers, and the search can miss a lower one. Between HfO₂, Hf₀.₅Zr₀.₅O₂ and ZrO₂ on one electrode, beyond the usual shift between those films, 30% of the barriers differed by over 0.25 eV (14% of their mean), and the worst by 2.5 eV, which can reverse the change on switching. So such a difference may come from the face that was found, and not from the film or electrode."], "members": [{"member": "HfO₂", "note": "Its cell has 45 Å², with an electrode strained by up to 7%. It has doubts on a distorted electrode.", "r²SCAN+rVV10": 0.105}, {"member": "Hf₀.₅Zr₀.₅O₂", "note": "Its cell has 45 Å², with an electrode strained by up to 7%. It has doubts on a distorted electrode.", "r²SCAN+rVV10": 0.135}, {"member": "ZrO₂", "note": "Its cell has 46 Å², with an electrode strained by up to 6%.", "r²SCAN+rVV10": 0.087}]}, {"quantity": "the field along the polarisation, in MV/cm", "methods_and_checks": ["Each is a shorted, periodic stack at 0 K, relaxed in r²SCAN+rVV10 in VASP from one domain, with interfaces that the learned potential PET-MAD proposed. The other methods are single points on that structure. The electrodes are strained onto the film, by amounts and in cells that can differ between members. An alloy is one ordered arrangement. A stack with an electrode of pure Fe, Co or Ni has collinear spin, and any other has no spin, even if it's magnetic. A barrier is the distance from the Fermi level to the film's band edge, extrapolated to its outermost cations along the straight line of the electrostatic potential at its middle's atoms, whose slope is the field. In a polar (001) fluorite that line is fitted with a tail from each face, which falls to 31% a plane, so its field is the one that the middle would have without the faces' distortions. A cubic electrode on a perovskite starts from one registry in both polarities, and otherwise each polarity has its own lowest interfaces. A change in their bonding can outweigh the imperfect screening, and reverse the sign. The barriers' changes on switching also miss our mark. Eight are a mean of 0.7 eV (130%) from measured ones, which is worse than guessing no change. SrRuO₃'s screening length on BaTiO₃ is 2.1 and 3.4 times two measured ones. An electrode twice as thick moved two stacks' changes by 0.05 eV (14 and 10%). Faces of nearly the same energy can have very different barriers, and the search can miss a lower one. Between HfO₂, Hf₀.₅Zr₀.₅O₂ and ZrO₂ on one electrode, beyond the usual shift between those films, 30% of the barriers differed by over 0.25 eV (14% of their mean), and the worst by 2.5 eV, which can reverse the change on switching. So such a difference may come from the face that was found, and not from the film or electrode."], "members": [{"member": "HfO₂", "note": "Its cell has 45 Å², with an electrode strained by up to 7%. It has doubts on a distorted electrode.", "r²SCAN+rVV10": -3.95, "PBEsol": -3.98, "LDA": -4.0, "RPBE": -3.91, "TASK": -4.33}, {"member": "Hf₀.₅Zr₀.₅O₂", "note": "Its cell has 45 Å², with an electrode strained by up to 7%. It has doubts on a distorted electrode.", "r²SCAN+rVV10": -4.6, "PBEsol": -4.41, "LDA": -4.41, "RPBE": -4.34, "TASK": -5.21}, {"member": "ZrO₂", "note": "Its cell has 46 Å², with an electrode strained by up to 6%.", "r²SCAN+rVV10": -3.23, "PBEsol": -3.17, "LDA": -3.21, "RPBE": -3.06, "TASK": -3.69}], "agreement": {"margin": 0.3, "all methods": {"on_each_member's_sign": {"agree": 3, "disagree": 0}, "on_each_pair's_order": {"agree": 3, "disagree": 0}}, "PBEsol against r²SCAN+rVV10": {"on_each_member's_sign": {"agree": 3, "disagree": 0}, "on_each_pair's_order": {"agree": 3, "disagree": 0}, "mean_difference": 0.0733, "mean_absolute_difference_as_percent_of_the_mean_size": 2.4, "mean_absolute_difference_in_changes_between_members_as_percent_of_their_mean_size": 16.1}, "LDA against r²SCAN+rVV10": {"on_each_member's_sign": {"agree": 3, "disagree": 0}, "on_each_pair's_order": {"agree": 3, "disagree": 0}, "mean_difference": 0.0533, "mean_absolute_difference_as_percent_of_the_mean_size": 2.2, "mean_absolute_difference_in_changes_between_members_as_percent_of_their_mean_size": 17.5}, "RPBE against r²SCAN+rVV10": {"on_each_member's_sign": {"agree": 3, "disagree": 0}, "on_each_pair's_order": {"agree": 3, "disagree": 0}, "mean_difference": 0.157, "mean_absolute_difference_as_percent_of_the_mean_size": 4.0, "mean_absolute_difference_in_changes_between_members_as_percent_of_their_mean_size": 16.1}, "TASK against r²SCAN+rVV10": {"on_each_member's_sign": {"agree": 3, "disagree": 0}, "on_each_pair's_order": {"agree": 3, "disagree": 0}, "mean_difference": -0.483, "mean_absolute_difference_as_percent_of_the_mean_size": 12.3, "mean_absolute_difference_in_changes_between_members_as_percent_of_their_mean_size": 16.8}}}]}